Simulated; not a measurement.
{"formula": "InGaSe3", "space_group": "Cmc2_1", "property": "electric field gradients and quadrupole couplings", "method": {"name": "r²SCAN+rVV10", "program": "dft", "known_error": "In our tests on 74 crystals, 83 quadrupole couplings of various elements lay typically 10% from the measured ones, and within 25% four times in five, though small ones can be far off."}, "notes": ["The gradients are for atoms at rest. Vzz is the tensor's principal value of largest size. A coupling is the size of eQVzz/h, for the isotope's tabulated quadrupole moment Q (Stone, IAEA, INDC(NDS)-0833, 2021). A site's number counts its element's sites in the structure's order.", "Spin–orbit coupling is left out, which can move the gradients at and beside In. In our tests it moved some heavy elements' by next to nothing, and Bi's in Bi₂Se₃ by over half.", "The remaining notes are on the crystal's structure and ground state.", "The gap in r²SCAN+rVV10 is typically 20 to 30% too narrow, by our tests."], "caution": "Some of these results are doubtful; see the notes after them.", "structure": {"cell": {"a": 3.929, "b": 20.22, "c": 6.448}, "sites": [["In", "4a", 0, 0.1655, 0], ["Ga", "4a", 0, 0.383, 0.0586], ["Se", "4a", 0, 0.0632, 0.7089], ["Se", "4a", 0, 0.2778, 0.2459], ["Se", "4a", 0, 0.3994, 0.6951]], "relaxed_in": "r²SCAN+rVV10", "starting_structure": "a calculated one from the Alexandria database"}, "values": {"sites": {"In": {"Vzz_1e21_V_per_m2": 2.79, "asymmetry": 0.65, "isotope": "115In", "quadrupole_coupling_size_MHz": 52.1, "highest_NQR_line_MHz": 8.38}, "Ga": {"Vzz_1e21_V_per_m2": 3.3, "asymmetry": 0.86, "Vzz_axis": "at 84° to its shortest bond (to Se)", "isotope": "69Ga", "quadrupole_coupling_size_MHz": 13.6, "highest_NQR_line_MHz": 7.61}, "Se1": {"Vzz_1e21_V_per_m2": 14.7, "asymmetry": 0.76}, "Se2": {"Vzz_1e21_V_per_m2": -10.4, "asymmetry": 0.4}, "Se3": {"Vzz_1e21_V_per_m2": 15.2, "asymmetry": 0.83}}}, "ground_state": {"method": "r²SCAN+rVV10", "program": "dft", "energy_above_hull_meV_per_atom": 0, "magnetic_order": "none"}, "notes_on_the_results": {"notes": ["By Löwdin's projections, Ga's p orbital along the axis of Vzz holds 0.55 electrons, and the two across it 0.58 each on average. These counts move charge from anions to cations, so they compare only between sites with like neighbours, and to about 0.03 electron. In our tests an imbalance of under 0.2 electron followed the gradient poorly.", "Where the asymmetry is near 1, Vzz's sign and axis say little."]}, "run_times": {"this_property": ["r²SCAN+rVV10 single point with electric field gradients (10 atoms, 144 k-points): 31 s on 4 vCPUs (AMD EPYC).", "r²SCAN+rVV10 single point (10 atoms, 144 k-points): 53 s on 4 vCPUs (AMD EPYC).", "Together these used 5.6 vCPU-minutes."]}}